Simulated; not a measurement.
{"material": "amorphous SiO₂/largely crystalline HfO₂ with an oxide layer of 75% Ba and 25% Ti", "family": "dipole layers between amorphous silica and largely crystalline hafnia", "design": {"dopant": "Ba", "codopant": "Ti", "share": 25}, "added_cations_1e14_per_cm2": {"Ba": 5.44, "Ti": 1.81}, "method": "Learned potentials made this structure. NEP89 quenched the two films, and PET-MAD relaxed them, and then, with every mass set to 25 u, melted the middle of the stack at 5000 K, held it at 3200 K for 4.5 ps, cooled it to 1400 K in 9 ps and then to 100 K, and relaxed it. r²SCAN at 500 eV (PAW, Γ point, dipole correction) then relaxed it for up to 12 steps, towards 0.12 eV/Å. Atoms tagged 0 stayed where the potentials put them, and those tagged 2 moved as one body. The undoped stacks' and crystalline oxides' values were calculated beforehand in the DFT code, with the same PAW files. A threshold shift is the vacuum step of a blank, which is the same stack with a layer of HfO₂, less this stack's.", "check_against_measurements": "This method missed its check: for six elements, differences between mean shifts were 0.32 V off, where 0.25 was allowed and predicting no change gives 0.44. That supports a large change's direction, and not its size. The other quantities are unchecked. No measured shift was compared for Ba. Measured with Ti alone, in other stacks: about +0.25 V for 1 nm of its oxide (Maeng et al., Applied Physics Letters 96, 082905, 2010).", "limits": "There is no silicon channel, gate metal or fixed charge, and the layer was put at the interface by hand. The potentials have no explicit long-range electrostatics. PET-MAD's energies favour large dipoles more than r²SCAN's do, so it probably exaggerates differences between layers. The slab's free faces can set its gap. The melt's height is fixed by an assumed volume for each oxide, which the added thickness mostly repeats.", "note": "This is one small glass. Its step scatters from glass to glass by 0.6 to 1.2 V, depending on the layer, so only the mean of many is a prediction. A state's shares are as the DFT code divides it among the atoms, and another division would give other shares.", "zero_of_the_shifts": "The blank only adds HfO₂ to HfO₂, which should shift nothing, yet its vacuum step lies 0.26 ± 0.05 V from that of the stack with no layer, for an unknown cause. So the zero of these shifts is unsure by about that much, and those from the blank were mostly more negative than the measured ones.", "threshold_shift_of_all_cells_V": {"mean": -1.033, "standard_error": 0.081, "cells": 127, "mean_from_the_stack_with_no_layer": -0.768}, "r2SCAN": {"vacuum_step_hafnia_less_silica_eV": -1.299, "slab_gap_eV": 3.637, "highest_filled_state_shares": {"Si": 0.03, "O": 0.94, "Hf": 0.0, "Ba": 0.01, "Ti": 0.01}, "lowest_empty_state_shares": {"Si": 0.01, "O": 0.23, "Hf": 0.02, "Ba": 0.0, "Ti": 0.73}, "threshold_shift_V": -0.245, "largest_force_left_eV_per_angstrom": 0.224, "dopants": {"Ba": {"effective_coordination_number": 5.34, "oxygen_bond_angstrom": 2.674, "share_of_its_oxygens_on_Si": 0.52, "share_of_its_oxygens_on_Hf": 0.52}, "Ti": {"effective_coordination_number": 4.16, "oxygen_bond_angstrom": 1.865, "share_of_its_oxygens_on_Si": 0.6, "share_of_its_oxygens_on_Hf": 0.4}}, "Si_O_Si_bridges": 40, "oxygens_on_one_Si": 16, "O_O_bonds": 0}, "structure_from_the_learned_potentials": {"cell_angstrom": [10.5, 10.5, 29.0], "elements": "Si O Si Si Si O O O O Si O O Si O O O O O Si O O Si O O Si Si O Si O Si O O O O Si O O Si O Si O O O Si Si O Si Si Si O Si O O O Si O O O O O O O O Si O O O O O Si O O Hf O Hf O O O O O O Hf O O O Hf Hf O Hf O O Hf Hf Hf O O Hf O Hf O O Hf Hf Hf O Hf O O O Hf O O Hf Hf Hf O O O O O O Hf O O Hf O O O O O O O O O O Hf O O Hf Hf O O O O Ba Ba Ba O O O O O Ti Ba Ba O O Ba Ti O O O", "tags": "000010011100010000011100110110011101101110000110110000111001101111001000221212122212212122222111211121122122221122122121122111222221111112111111111111111111111111", "positions_angstrom": [[8.664, 9.329, 6.002], [10.185, 8.838, 5.941], [7.684, 6.596, 5.855], [7.259, 2.282, 8.281], [8.918, 8.332, 10.929], [2.057, 10.131, 5.923], [5.978, 1.662, 7.487], [0.959, 3.756, 11.967], [4.763, 7.205, 12.077], [2.829, 2.363, 8.865], [9.453, 3.037, 5.008], [3.985, 9.291, 7.398], [4.941, 5.082, 6.028], [10.255, 0.09, 9.232], [10.035, 4.465, 7.257], [1.264, 8.725, 7.987], [8.048, 9.364, 7.522], [1.68, 3.224, 8.054], [7.469, 8.053, 8.322], [10.33, 9.995, 15.673], [3.736, 7.359, 9.493], [3.338, 0.02, 10.625], [6.226, 5.941, 5.512], [8.746, 0.332, 5.392], [5.264, 4.409, 8.973], [4.136, 6.46, 10.827], [8.416, 2.32, 7.166], [9.151, 0.705, 10.29], [4.134, 3.273, 9.068], [5.539, 1.998, 5.941], [4.389, 0.881, 5.671], [3.799, 0.162, 12.127], [10.369, 8.192, 10.219], [7.865, 1.419, 9.514], [3.386, 0.126, 6.712], [2.725, 1.58, 10.299], [0.556, 5.045, 9.712], [2.026, 5.938, 5.876], [8.511, 9.911, 11.106], [1.264, 9.33, 15.249], [6.761, 3.704, 8.922], [6.88, 1.986, 5.019], [7.811, 8.13, 5.254], [4.512, 8.522, 8.699], [0.859, 4.606, 8.171], [9.744, 1.714, 11.332], [5.657, 2.513, 14.207], [1.22, 8.806, 6.365], [1.229, 5.134, 11.254], [5.251, 5.353, 10.267], [9.922, 4.499, 5.628], [8.8, 5.603, 5.233], [1.813, 5.718, 7.476], [5.887, 7.891, 8.181], [8.763, 9.551, 15.526], [7.819, 0.176, 15.021], [4.9, 8.81, 15.223], [4.932, 5.23, 7.632], [3.539, 5.602, 5.41], [2.013, 9.615, 10.347], [4.286, 3.446, 14.272], [0.9, 5.006, 5.112], [4.576, 9.809, 9.777], [0.749, 9.297, 9.411], [7.819, 7.81, 9.86], [8.755, 7.587, 12.331], [4.967, 3.49, 5.717], [1.839, 7.519, 5.622], [8.347, 8.914, 17.022], [8.409, 1.913, 5.594], [7.998, 6.759, 7.47], [3.024, 1.074, 7.956], [6.171, 5.22, 22.466], [7.283, 3.47, 22.175], [3.983, 10.306, 15.919], [10.004, 10.467, 21.978], [7.404, 5.798, 16.428], [7.614, 1.721, 23.989], [6.317, 3.188, 15.566], [4.805, 1.717, 23.941], [10.003, 3.463, 21.974], [3.507, 10.467, 23.564], [2.826, 6.867, 18.811], [2.035, 10.466, 22.172], [7.285, 10.472, 22.176], [2.049, 8.769, 18.513], [0.92, 1.717, 22.455], [5.592, 5.225, 20.174], [0.921, 8.717, 22.457], [2.363, 8.718, 23.987], [2.362, 1.72, 23.981], [8.759, 3.467, 23.562], [0.921, 5.216, 22.456], [9.876, 3.319, 19.737], [8.826, 1.514, 19.513], [5.586, 3.507, 18.047], [6.172, 8.721, 22.464], [5.712, 7.144, 18.306], [9.915, 7.087, 19.817], [8.228, 6.732, 18.712], [4.755, 10.47, 21.982], [4.449, 7.13, 19.88], [9.025, 6.905, 16.558], [8.758, 10.469, 23.564], [7.616, 5.218, 23.992], [2.084, 1.847, 18.464], [10.057, 1.718, 23.934], [4.806, 5.219, 23.94], [2.033, 6.967, 22.174], [6.169, 1.72, 22.465], [3.452, 10.323, 17.945], [3.464, 8.932, 20.035], [3.508, 6.966, 23.566], [3.505, 3.467, 23.565], [10.033, 0.053, 19.904], [10.002, 6.966, 21.974], [4.805, 8.717, 23.937], [0.428, 3.015, 18.08], [2.362, 5.217, 23.986], [0.87, 0.036, 18.401], [5.069, 1.064, 14.788], [8.761, 6.968, 23.565], [7.615, 8.724, 23.991], [0.763, 1.759, 20.376], [4.61, 3.282, 19.876], [0.206, 5.246, 20.184], [4.754, 6.968, 21.981], [10.057, 5.215, 23.931], [4.754, 3.467, 21.982], [2.034, 3.469, 22.169], [10.057, 8.712, 23.933], [6.118, 10.296, 18.22], [0.757, 8.623, 20.262], [5.948, 8.702, 20.37], [5.902, 1.709, 20.352], [7.114, 8.633, 18.678], [8.259, 4.09, 18.818], [7.283, 6.971, 22.181], [4.765, 0.02, 19.759], [6.759, 5.241, 18.264], [2.069, 8.582, 16.446], [8.724, 8.962, 19.853], [2.908, 3.732, 19.013], [0.13, 7.277, 17.925], [7.655, 1.76, 17.233], [1.672, 5.224, 17.228], [5.259, 6.438, 14.492], [3.165, 2.256, 16.736], [6.554, 2.424, 12.913], [2.778, 5.601, 11.148], [8.766, 8.059, 14.822], [10.158, 6.0, 15.133], [10.175, 7.099, 13.599], [8.545, 3.708, 11.731], [6.124, 9.907, 12.873], [2.279, 0.024, 14.849], [0.413, 6.185, 12.223], [2.275, 2.025, 13.063], [4.514, 3.484, 16.311], [4.084, 5.147, 16.402], [3.441, 1.518, 19.932], [0.937, 8.327, 14.007]]}, "structure_after_r2SCAN": {"cell_angstrom": [10.5, 10.5, 29.0], "elements": "Si O Si Si Si O O O O Si O O Si O O O O O Si O O Si O O Si Si O Si O Si O O O O Si O O Si O Si O O O Si Si O Si Si Si O Si O O O Si O O O O O O O O Si O O O O O Si O O Hf O Hf O O O O O O Hf O O O Hf Hf O Hf O O Hf Hf Hf O O Hf O Hf O O Hf Hf Hf O Hf O O O Hf O O Hf Hf Hf O O O O O O Hf O O Hf O O O O O O O O O O Hf O O Hf Hf O O O O Ba Ba Ba O O O O O Ti Ba Ba O O Ba Ti O O O", "tags": "000010011100010000011100110110011101101110000110110000111001101111001000221212122212212122222111211121122122221122122121122111222221111112111111111111111111111111", "positions_angstrom": [[8.664, 9.329, 6.002], [10.185, 8.838, 5.941], [7.684, 6.596, 5.855], [7.259, 2.282, 8.281], [8.916, 8.367, 10.87], [2.057, 10.131, 5.923], [5.978, 1.662, 7.487], [0.617, 4.092, 12.077], [4.572, 7.278, 11.902], [2.828, 2.365, 8.857], [9.453, 3.037, 5.008], [3.985, 9.291, 7.398], [4.941, 5.082, 6.028], [10.296, 0.155, 9.215], [10.035, 4.465, 7.257], [1.264, 8.725, 7.987], [8.048, 9.364, 7.522], [1.68, 3.224, 8.054], [7.469, 8.053, 8.322], [10.471, 10.491, 15.389], [3.67, 7.324, 9.368], [3.327, 0.032, 10.644], [6.226, 5.941, 5.512], [8.746, 0.332, 5.392], [5.265, 4.398, 8.96], [4.048, 6.418, 10.7], [8.416, 2.32, 7.166], [9.204, 0.759, 10.284], [4.159, 3.239, 9.042], [5.539, 1.998, 5.941], [4.389, 0.881, 5.671], [3.781, 0.262, 12.13], [10.327, 8.224, 10.106], [7.881, 1.439, 9.524], [3.386, 0.126, 6.712], [2.683, 1.593, 10.282], [0.487, 5.08, 9.688], [2.026, 5.938, 5.876], [8.587, 9.954, 11.109], [1.376, 9.705, 15.027], [6.773, 3.709, 8.909], [6.88, 1.986, 5.019], [7.811, 8.13, 5.254], [4.512, 8.522, 8.699], [0.859, 4.606, 8.171], [9.781, 1.794, 11.312], [5.476, 2.945, 13.894], [1.22, 8.806, 6.365], [1.179, 5.296, 11.219], [5.254, 5.364, 10.232], [9.922, 4.499, 5.628], [8.8, 5.603, 5.233], [1.813, 5.718, 7.476], [5.887, 7.891, 8.181], [8.889, 10.127, 15.22], [8.038, 0.805, 14.651], [5.137, 9.246, 15.046], [4.932, 5.23, 7.632], [3.539, 5.602, 5.41], [1.997, 9.628, 10.364], [3.959, 3.565, 13.881], [0.9, 5.006, 5.112], [4.552, 9.795, 9.794], [0.758, 9.335, 9.389], [7.768, 7.858, 9.867], [8.811, 7.515, 12.212], [4.967, 3.49, 5.717], [1.839, 7.519, 5.622], [8.238, 9.515, 16.659], [8.409, 1.913, 5.594], [7.998, 6.759, 7.47], [3.024, 1.074, 7.956], [5.842, 5.746, 22.079], [6.954, 3.996, 21.788], [4.236, 10.683, 15.853], [9.675, 10.994, 21.591], [7.243, 6.359, 16.046], [7.284, 2.247, 23.602], [6.085, 3.963, 15.032], [4.476, 2.243, 23.554], [9.674, 3.989, 21.587], [3.178, 10.993, 23.177], [2.553, 7.339, 18.559], [1.706, 10.992, 21.785], [6.955, 10.998, 21.789], [1.765, 9.255, 18.219], [0.59, 2.243, 22.068], [5.341, 5.744, 19.786], [0.592, 9.243, 22.07], [2.034, 9.244, 23.6], [2.033, 2.246, 23.594], [8.43, 3.993, 23.175], [0.592, 5.742, 22.069], [9.574, 3.839, 19.338], [8.521, 2.026, 19.043], [5.272, 4.074, 17.597], [5.843, 9.247, 22.077], [5.436, 7.659, 17.888], [9.59, 7.615, 19.464], [7.93, 7.289, 18.329], [4.426, 10.996, 21.594], [4.206, 7.638, 19.501], [8.865, 7.461, 16.217], [8.429, 10.996, 23.177], [7.286, 5.744, 23.605], [1.782, 2.342, 18.116], [9.728, 2.244, 23.547], [4.476, 5.745, 23.553], [1.704, 7.493, 21.787], [5.84, 2.246, 22.078], [3.114, 10.853, 17.656], [3.19, 9.426, 19.711], [3.178, 7.492, 23.179], [3.176, 3.993, 23.178], [9.709, 0.578, 19.511], [9.673, 7.492, 21.587], [4.476, 9.243, 23.55], [0.135, 3.53, 17.706], [2.033, 5.743, 23.599], [0.583, 0.525, 18.063], [5.239, 1.58, 14.853], [8.432, 7.494, 23.178], [7.286, 9.25, 23.604], [0.433, 2.282, 19.994], [4.33, 3.811, 19.479], [-0.126, 5.765, 19.806], [4.425, 7.494, 21.594], [9.728, 5.741, 23.544], [4.425, 3.994, 21.595], [1.705, 3.995, 21.782], [9.728, 9.239, 23.546], [5.706, 10.77, 17.646], [0.432, 9.145, 19.919], [5.695, 9.262, 19.934], [5.608, 2.208, 19.938], [6.838, 9.162, 18.22], [7.976, 4.624, 18.401], [6.954, 7.497, 21.794], [4.437, 0.542, 19.377], [6.494, 5.766, 17.841], [1.958, 8.802, 16.23], [8.399, 9.499, 19.454], [2.596, 4.255, 18.754], [-0.12, 7.815, 17.624], [7.4, 2.36, 16.729], [1.44, 5.728, 16.935], [5.186, 6.851, 14.213], [2.802, 2.885, 16.429], [6.329, 2.661, 12.595], [2.774, 5.409, 10.946], [8.871, 8.641, 14.502], [10.105, 6.46, 14.943], [10.323, 7.449, 13.404], [8.461, 3.857, 11.517], [6.238, 10.424, 12.758], [2.509, 0.32, 14.763], [0.763, 6.607, 12.097], [1.884, 2.07, 12.859], [4.182, 3.961, 15.858], [3.723, 5.611, 15.861], [3.144, 2.045, 19.589], [1.016, 8.793, 13.726]]}, "run_times": ["melt and quench of 2 cells with the learned potential PET-MAD, 64 runs (162 atoms): 2,388 to 5,431 s each on 4 vCPUs (AMD EPYC, Intel Xeon).", "r²SCAN relaxation, 127 runs (162 atoms): 102 to 823 s each on 16 vCPUs (AMD EPYC, Intel Xeon).", "HSE06 single point, 4 runs (162 atoms): 502 to 1,070 s each on 16 vCPUs (AMD EPYC, Intel Xeon)."]}